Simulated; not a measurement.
{"formula": "CsRbNaAs", "space_group": "P-3m1", "property": "electric field gradients and quadrupole couplings", "method": {"name": "r²SCAN+rVV10", "program": "dft", "known_error": "In our tests on 74 crystals, 83 quadrupole couplings of various elements lay typically 10% from the measured ones, and within 25% four times in five, though small ones can be far off."}, "notes": ["The gradients are for atoms at rest. Vzz is the tensor's principal value of largest size. A coupling is the size of eQVzz/h, for the isotope's tabulated quadrupole moment Q (Stone, IAEA, INDC(NDS)-0833, 2021)."], "caution": "The crystal's structure or ground state is in some doubt; see the notes after the results.", "structure": {"cell": {"a": 5.411, "c": 11.697}, "sites": [["Cs", "2d", "1/3", "2/3", 0.0947], ["Rb", "2d", "1/3", "2/3", 0.4177], ["Na", "2c", 0, 0, 0.2663], ["As", "2d", "1/3", "2/3", 0.7367]], "relaxed_in": "r²SCAN+rVV10", "starting_structure": "a calculated one from the Open Quantum Materials Database"}, "values": {"sites": {"Cs": {"Vzz_1e21_V_per_m2": -0.99, "asymmetry": 0.0, "isotope": "133Cs", "quadrupole_coupling_size_MHz": 0.082, "highest_NQR_line_MHz": 0.018}, "Rb": {"Vzz_1e21_V_per_m2": -1.42, "asymmetry": 0.0, "isotope": "87Rb", "quadrupole_coupling_size_MHz": 4.6, "highest_NQR_line_MHz": 2.3}, "Na": {"Vzz_1e21_V_per_m2": 1.97, "asymmetry": 0.0, "isotope": "23Na", "quadrupole_coupling_size_MHz": 4.94, "highest_NQR_line_MHz": 2.47}, "As": {"Vzz_1e21_V_per_m2": -0.34, "asymmetry": 0.0, "Vzz_axis": "along c", "isotope": "75As", "quadrupole_coupling_size_MHz": 2.59, "highest_NQR_line_MHz": 1.29}}}, "ground_state": {"method": "r²SCAN+rVV10", "program": "dft", "energy_above_hull_meV_per_atom": 0, "magnetic_order": "none"}, "notes_on_the_results": {"notes": ["By Löwdin's projections, As's p orbital along the axis of Vzz holds 1.49 electrons, and the two across it 1.47 each on average. These counts move charge from anions to cations, so they compare only between sites with like neighbours, and to about 0.03 electron. In our tests an imbalance of under 0.2 electron followed the gradient poorly.", "The remaining notes are on the crystal's structure and ground state.", "The crystal's strongest bonds, judged by their lengths, formed layers before its relaxation, and now form a three-dimensional network.", "At its size, the gap in r²SCAN+rVV10 is typically 20 to 40% too narrow, by our tests, and can be under half the real one."]}, "run_times": {"this_property": ["r²SCAN+rVV10 single point with electric field gradients (8 atoms, 196 k-points): 23 s on 4 vCPUs (Intel Xeon).", "r²SCAN+rVV10 single point (8 atoms, 196 k-points): 26 s on 4 vCPUs (Intel Xeon).", "Together these used 3.3 vCPU-minutes."]}}